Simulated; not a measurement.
{"formula": "Ti6AuSb2", "space_group": "P-62m", "property": "relaxed structure and formation energy", "method": {"name": "r²SCAN", "program": "our DFT code", "known_error": "On compounds other than oxides and halides in our tests, it missed measured formation enthalpies by 0.06 eV per atom and volumes by 1.6% on average. Its competing phases and elements may have used any of our builds. Put on one zero, their energies agreed within 0.13 meV per atom in nine of ten, but about one magnetic run in fifty ended in another state."}, "notes": ["A learned potential took the relaxation's first steps, and DFT finished it. No distortion of lower symmetry was looked for, except any that an order of spins or orbitals brings, so the crystal may be unstable against one.", "The values with spin–orbit coupling rest on a further run, with no atom moved. All the others leave it out. In our tests on six compounds, our DFT code and VASP differed by 0.01 eV per atom on average in the coupling's effect on the formation energy.", "The hull is built from a list of measured and predicted phases of these elements, in the same method. Most of those were relaxed by a learned potential and then loosely by DFT, which in a few left the potential's cell as it was.", "In our tests the cohesive energies of 22 transition metals missed by 0.4 eV per atom on average, and a compound carries its elements' errors in proportion.", "The states at the Fermi level are averaged over about 0.1 eV.", "A label such as Ti1 counts that element's sites, in the structure's order.", "The formation energy is relative to ω-Ti (lower in r²SCAN than its usual form), fcc Au and rhombohedral Sb.", "Our list of phases has no other structure of this formula, so none was compared."], "structure": {"cell": {"a": 7.322, "c": 3.56}, "sites": [["Ti", "3f", 0.4042, 0, 0], ["Ti", "3g", 0.744, 0, 0.5], ["Au", "1a", 0, 0, 0], ["Sb", "2d", "1/3", "2/3", 0.5]], "relaxed_in": "r²SCAN", "before_relaxation": {"source": "a calculated one from the Open Quantum Materials Database", "space_group": "P-62m", "cell": {"a": 7.351, "c": 3.543}, "sites": [["Ti", "3f", 0.4032, 0, 0], ["Ti", "3g", 0.7422, 0, 0.5], ["Au", "1a", 0, 0, 0], ["Sb", "2d", "1/3", "2/3", 0.5]]}}, "values": {"formation_energy_eV_per_atom": -0.457, "energy_above_hull_meV_per_atom": 56, "cohesive_energy_eV_per_atom": 4.53, "band_gap_eV": 0.0, "states_at_fermi_level_per_eV_per_atom": 0.74, "unenhanced_sommerfeld_coefficient_mJ_per_K2_per_mol_of_atoms": 1.75, "density_g_per_cm3": 7.31, "volume_Å3_per_atom": 18.37, "magnetic_order": "none", "formation_energy_with_spin_orbit_eV_per_atom": -0.474, "band_gap_with_spin_orbit_eV": 0.0, "states_at_fermi_level_with_spin_orbit_per_eV_per_atom": 0.74, "dimensions_of_bonding": 3, "is_polar": false, "nearest_neighbours_Å": {"Ti–Au": 2.58, "Ti–Sb": 2.77}, "neighbours": {"Ti1": "4 Sb at 2.85 Å, 1 Au at 2.96 Å and 6 Ti (2 at 3.06 and 4 at 3.15 Å)", "Ti2": "2 Au at 2.58 Å, 2 Sb at 2.77 Å and 8 Ti (2 at 3.06, 4 at 3.15 and 2 at 3.25 Å)", "Au": "9 Ti (6 at 2.58 and 3 at 2.96 Å)", "Sb": "9 Ti (3 at 2.77 and 6 at 2.85 Å)"}, "shortest_distances_of_other_pairs_Å": {"Au–Au": 3.56, "Sb–Sb": 3.56}, "lowest_mixture_of_other_formulas": [{"formula": "Ti10AuSb5", "space_group": "I422", "share_of_atoms": 0.593, "formation_energy_eV_per_atom": -0.568, "structure_is_by_analogy": true}, {"formula": "Ti3Au", "space_group": "Pm-3n", "share_of_atoms": 0.296, "formation_energy_eV_per_atom": -0.387, "structure_is_from": "the Materials Project"}, {"formula": "Ti2Sb", "space_group": "Cmce", "share_of_atoms": 0.111, "formation_energy_eV_per_atom": -0.551, "structure_is_from": "our own calculations"}], "energy_above_that_mixture_meV_per_atom": 56}, "notes_on_the_results": {"notes": ["No lower state came from starting with parallel or opposed spins. The first, coarse run had moments, which died in the relaxation."]}, "run_times": {"relaxation_and_ground_state": ["The learned potential PET-MAD, first guess at the structure, which DFT may not use (9 atoms): 16 s on 4 vCPUs (AMD EPYC).", "Our DFT code, r²SCAN single point, 10 runs (9 atoms): from 12 s (250 k-points, light settings) to 48 s (250 k-points, spin-polarised, light settings) on 4 vCPUs (AMD EPYC), summing to 4.3 min.", "Our DFT code, r²SCAN single point, 2 runs (18 atoms, spin-polarised, light settings): 24 s (5×5×5 k-mesh) and 56 s (180 k-points) on 16 vCPUs (AMD EPYC).", "Our DFT code, r²SCAN relaxation, 2 runs (9 atoms, 275 k-points, spin-polarised, 5 steps): 16 to 17 s each on 16 vCPUs (AMD EPYC).", "Our DFT code, r²SCAN single point with band energies (9 atoms, 297 k-points, bands at 132 k-points): 35 s on 4 vCPUs (AMD EPYC).", "Our DFT code, r²SCAN single point with density of states (9 atoms, 128 k-points, 1,024-point k-mesh for the density of states): 21 s on 4 vCPUs (AMD EPYC).", "Our DFT code, r²SCAN+SOC single point with density of states (9 atoms, 128 k-points, 1,024-point k-mesh for the density of states): 25 s on 16 vCPUs (AMD EPYC).", "Together these used 59 vCPU-minutes."]}}